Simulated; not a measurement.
{"formula": "Sr4Ca3Au2", "space_group": "C2/m", "property": "orbital make-up of the electronic states", "method": {"name": "r²SCAN, with Löwdin's projections of the states", "program": "our DFT code", "known_error": "In our tests on 61 crystals, our DFT code and VASP agreed within 0.05 eV on a centre and 1 point on a share nine times in ten, but another choice of orbitals often changes a share by 10 to 60% of itself, and typically moves a centre by 0.1 eV, or by 0.3 for an early metal's d and 0.7 for a metal's p."}, "notes": ["Our DFT code projects the states on free atoms' orbitals, made orthogonal by Löwdin's method, and our own script averages over energy, so counts and shares are approximate.", "The values leave out spin–orbit coupling."], "caution": "Some of these results are doubtful; see the notes after them.", "structure": {"cell": {"a": 18.47, "b": 4.223, "c": 10.13, "beta": 114.69}, "sites": [["Sr", "4i", 0.2288, 0, 0.1442], ["Sr", "4i", 0.3722, 0, 0.6135], ["Ca", "2a", 0, 0, 0], ["Ca", "4i", 0.0725, 0, 0.6995], ["Au", "4i", 0.3942, 0, 0.0711]], "relaxed_in": "r²SCAN", "starting_structure": "a calculated one from the Alexandria database"}, "values": {"filled_shells": null, "shares_at_the_fermi_level_percent": null}, "ground_state": {"method": "r²SCAN", "program": "our DFT code", "energy_above_hull_meV_per_atom": 27, "magnetic_order": "none"}, "notes_on_the_results": {"notes": ["A run for this analysis departs from the ground state's: a moment differs by 0.26 μB. So one of the two isn't converged, or they are in different states. For that reason its figures, which follow, don't count as the crystal's values. Filled states per atom, of the shells that this analysis covers, with their centre, and in brackets their mean energies around the 10% and the 90% mark: Au 5d, 9.9 electrons at −4.81 eV (−4.99 to −4.66). Energies are from the Fermi level, and states are counted down to −12 eV. A shell may have gaps between its marks, and a little weight in a distant band can pull either one far out.", "A run for this analysis departs from the ground state's: a moment differs by 0.26 μB. So one of the two isn't converged, or they are in different states. For that reason its figures, which follow, don't count as the crystal's values. States at the Fermi level, per eV and per atom of each element: Sr 4d 0.886, Ca 3d 0.547 and Au 5d 0.034. So the states there are 46% Sr 4d, 21% Ca 3d, 1% Au 5d and 31% in other orbitals. The d shells of Sr and Ca are wide enough to take in part of their neighbours' states, so their shares can be too high. All the states, of both spins, per eV and atom: 0.849 at the Fermi level. Below it they average 0.747 over 0.3 eV and 0.593 over 1.5 eV, and above it 1.046 and 1.206. Within 1.5 eV of the Fermi level, and averaged over about 0.1 eV, that density is highest (1.69) at +0.55 eV. It is lowest (0.43) at the lower end of that range.", "The remaining notes are on the crystal's structure and ground state.", "No moments are counted, by the atomic spheres and the net moment, but the run that gives the ground state's energy is spin-polarised, which the real crystal may not be. Its spin density's absolute value adds up to 0.24 μB per atom. Other results here may be for a state without spin."]}, "run_times": {"this_property": ["Our DFT code, r²SCAN single point with density of states, 8 runs (9 atoms, 1,792-point k-mesh for the density of states, spin-polarised): from 5.3 min (324 k-points) to 14 min (1,014 k-points) on 16 vCPUs (AMD EPYC), summing to 74 min.", "Of these, the runs added for the analysis of the shells (methods run: r²SCAN) used 9.5 vCPU-hours.", "Of these, the runs added for the analysis of the Fermi level (methods run: r²SCAN) used 10 vCPU-hours.", "A calculation may also rest on runs that weren't added for it."]}}